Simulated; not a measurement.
{"formula": "Sr3In3Sn2", "space_group": "Cmcm", "property": "electric field gradients and quadrupole couplings", "method": {"name": "r²SCAN", "program": "dft", "known_error": "In our tests on 74 crystals, 83 quadrupole couplings of various elements lay typically 10% from the measured ones, and within 25% four times in five, though small ones can be far off."}, "notes": ["The gradients are for atoms at rest. Vzz is the tensor's principal value of largest size. A coupling is the size of eQVzz/h, for the isotope's tabulated quadrupole moment Q (Stone, IAEA, INDC(NDS)-0833, 2021). A site's number counts its element's sites in the structure's order.", "Spin–orbit coupling is left out, which can move the gradients at and beside In and Sn. In our tests it moved some heavy elements' by next to nothing, and Bi's in Bi₂Se₃ by over half."], "caution": "Some of these results are doubtful; see the notes after them.", "structure": {"cell": {"a": 5.14, "b": 11.897, "c": 16.535}, "sites": [["Sr", "4c", 0, 0.149, 0.25], ["Sr", "8f", 0, 0.4227, 0.1113], ["In", "4c", 0, 0.8647, 0.25], ["In", "8f", 0, 0.1211, 0.0337], ["Sn", "8f", 0, 0.2845, 0.6062]], "relaxed_in": "r²SCAN", "starting_structure": "a calculated one from the Alexandria database"}, "values": {"sites": {"Sr1": {"Vzz_1e21_V_per_m2": -1.12, "asymmetry": 0.42, "isotope": "87Sr", "quadrupole_coupling_size_MHz": 8.25, "highest_NQR_line_MHz": 1.36}, "Sr2": {"Vzz_1e21_V_per_m2": 1.56, "asymmetry": 0.1, "isotope": "87Sr", "quadrupole_coupling_size_MHz": 11.5, "highest_NQR_line_MHz": 1.92}, "In1": {"Vzz_1e21_V_per_m2": -16.0, "asymmetry": 0.23, "Vzz_axis": "along a", "isotope": "115In", "quadrupole_coupling_size_MHz": 298, "highest_NQR_line_MHz": 49.5}, "In2": {"Vzz_1e21_V_per_m2": 3.19, "asymmetry": 0.72, "Vzz_axis": "along a", "isotope": "115In", "quadrupole_coupling_size_MHz": 59.5, "highest_NQR_line_MHz": 9.49}, "Sn": {"Vzz_1e21_V_per_m2": -6.47, "asymmetry": 0.75}}}, "ground_state": {"method": "r²SCAN", "program": "dft", "energy_above_hull_meV_per_atom": 84, "magnetic_order": "none"}, "notes_on_the_results": {"notes": ["By Löwdin's projections, In1's p orbital along the axis of Vzz holds 0.99 electrons, and the two across it 0.67 each on average; In2's p orbital along the axis of Vzz holds 0.66 electrons, and the two across it 0.69 each on average. These counts move charge from anions to cations, so they compare only between sites with like neighbours, and to about 0.03 electron. In our tests such counts followed large changes of a gradient, but not always those of about 10%.", "At Sr1, Sr2 and Sn, a coarser mesh of k-points may change the gradient by up to a quarter, or by 0.04 × 10²¹ V/m² where it is small."]}, "run_times": {"this_property": ["r²SCAN single point with electric field gradients, 2 runs (16 atoms): 18 s (225 k-points) and 47 s (480 k-points) on 16 vCPUs (Intel Xeon).", "r²SCAN single point (16 atoms, 225 k-points): 35 s on 16 vCPUs (Intel Xeon).", "Together these used 27 vCPU-minutes."]}}